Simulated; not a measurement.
{"formula": "SrAg2SiSe3S", "space_group": "P1", "property": "spin–orbit splittings at the band edges", "method": {"name": "r²SCAN with spin–orbit coupling", "program": "dft", "known_error": "In our tests on 11 semiconductors with no atom heavier than tellurium, r²SCAN's split-off energies were typically 5% under the measured ones (in Carrier and Wei, arXiv:cond-mat/0403409), while its gaps are usually too narrow, and its spin splittings have had only one test against measurement (Sakano et al., arXiv:1205.3005)."}, "notes": ["The bands, and so the gap, were made self-consistent with spin–orbit coupling, with no atom moved.", "Coordinates of k are in the reciprocal axes of the conventional cell.", "The remaining notes are on the crystal's structure and ground state.", "r²SCAN+rVV10 puts Cu's and Ag's filled d levels too high, so such a compound's gap is typically 0.6 to 1.1 eV too narrow, and can close."], "caution": "Some of these results are doubtful; see the notes after them.", "structure": {"cell": {"a": 6.233, "b": 6.305, "c": 6.322, "alpha": 104, "beta": 111.96, "gamma": 112.37}, "sites": [["Ag", "1a", 0, 0, 0], ["Ag", "1a", -0.0006, 0.4004, 0.3718], ["Sr", "1a", 0.4974, 0.1866, 0.6751], ["Si", "1a", 0.511, 0.6871, 0.1769], ["Se", "1a", 0.1223, 0.3383, 0.8258], ["Se", "1a", 0.4977, 0.0355, 0.1466], ["Se", "1a", 0.5112, 0.6632, 0.5309], ["S", "1a", 0.8655, 0.7065, 0.1944]], "relaxed_in": "r²SCAN+rVV10", "starting_structure": "a calculated one from the Open Quantum Materials Database"}, "values": {"r²SCAN_gap_without_the_coupling_eV": 0.68, "r²SCAN_gap_with_the_coupling_eV": 0.68, "valence_top_at": "zone-boundary point k = (−0.5, 0.5, 0.5)", "conduction_bottom_at": "Γ", "valence_spin_splitting_meV": 0, "valence_spin_splitting_coefficient_α_eV_Å": "under 0.05", "conduction_spin_splitting_meV": 0, "conduction_spin_splitting_coefficient_α_eV_Å": 0.08}, "ground_state": {"method": "r²SCAN+rVV10", "program": "dft", "energy_above_hull_meV_per_atom": 17, "magnetic_order": "none"}, "notes_on_the_results": {"notes": ["r²SCAN's gap with the coupling, 0.68 eV, is well under HSE06's with spin–orbit coupling, 1.14, which can make the spin splittings many times too large.", "Without the coupling, neither edge is a threefold level that lies clear of the other bands, so no split-off energy is given.", "Spins at the valence edge: the band's two branches lie within 1 meV of each other. Near the zone-boundary point k = (−0.5, 0.5, 0.5) they have no splitting that is linear in k, or one with a coefficient under 0.05 eV Å. The fit gives about 0.037, which is too small to be resolved here.", "Spins at the conduction edge: the band's two branches lie within 1 meV of each other. Near Γ they part by 2αk, with a linear coefficient α of 0.08 eV Å roughly along [3 2 1], under 0.05 roughly along [2 −3 0], and next to nothing at right angles to both. The spins mix Rashba's pattern with Dresselhaus's. Their component along any one axis makes up at most 83% of their squared length, with each direction of k weighted by its splitting squared. Rashba's pattern makes up 42% of the spins' squared length, with the same weights."]}, "run_times": {"this_property": ["r²SCAN single point (8 atoms, 4×4×4 k-mesh): 16 s on 4 vCPUs (AMD EPYC).", "r²SCAN single point (8 atoms, 6×6×6 k-mesh): 11 s on 16 vCPUs (AMD EPYC).", "r²SCAN single point with band energies (8 atoms, 5×5×5 k-mesh, bands at 373 k-points): 23 s on 16 vCPUs (AMD EPYC).", "r²SCAN single point with band energies (8 atoms, 5×5×5 k-mesh, bands at 30 k-points): 36 s on 4 vCPUs (AMD EPYC).", "r²SCAN+SOC single point with band energies (8 atoms, 96 k-points, with a search for the band edges over many further k-points): 53 s on 16 vCPUs (AMD EPYC).", "Together these used 27 vCPU-minutes."]}}